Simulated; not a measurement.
{"formula": "Cs2CePd3F12", "space_group": "R-3m", "property": "spin–orbit splittings at the band edges", "method": {"name": "r²SCAN with spin–orbit coupling", "program": "dft", "known_error": "In our tests on 11 semiconductors with no atom heavier than tellurium, r²SCAN's split-off energies were typically 5% under the measured ones (in Carrier and Wei, arXiv:cond-mat/0403409), while its gaps are usually too narrow, and its spin splittings have had only one test against measurement (Sakano et al., arXiv:1205.3005)."}, "notes": ["The bands, and so the gap, were made self-consistent with spin–orbit coupling, with no atom moved.", "The crystal has an inversion, which with time reversal keeps every level twofold, so no band's spins are split.", "Coordinates of k are in the reciprocal axes of the conventional cell.", "The remaining notes are on the crystal's structure and ground state.", "In our tests on compounds of Rh, Ir, Pd, Pt or Au with oxygen or a halogen, the gap in r²SCAN was typically 30 to 50% narrower than HSE06's, which may itself be too wide."], "structure": {"cell": {"a": 6.842, "c": 24.776}, "sites": [["Cs", "6c", 0, 0, 0.38], ["Ce", "3a", 0, 0, 0], ["Pd", "9d", 0.5, 0, 0.5], ["F", "18h", 0.1396, 0.8604, 0.1969], ["F", "18h", 0.1528, 0.8472, 0.9526]], "relaxed_in": "r²SCAN", "starting_structure": "a calculated one from the Alexandria database"}, "values": {"r²SCAN_gap_without_the_coupling_eV": 1.28, "r²SCAN_gap_with_the_coupling_eV": 1.21, "valence_top_at": "zone-boundary point k = (0, 0, 1.5)", "conduction_bottom_at": "near k = (0.22, 0.39, 1)", "valence_split_off_energy_eV": 0.28, "valence_spin_splitting_meV": 0, "valence_spin_splitting_coefficient_α_eV_Å": 0, "conduction_spin_splitting_meV": 0, "conduction_spin_splitting_coefficient_α_eV_Å": 0}, "ground_state": {"method": "r²SCAN", "program": "dft", "energy_above_hull_meV_per_atom": 92, "magnetic_order": "none"}, "notes_on_the_results": {"notes": ["Without the coupling, the valence edge at the zone-boundary point k = (0, 0, 1.5) has three levels within 124 meV. With it, the second pair of levels there lies 35 meV lower than the first, and the third 318 meV lower. That fits one threefold level which the crystal field has split, with a split-off energy of 279 meV, though the levels' orbitals weren't examined.", "Without the coupling, the conduction edge isn't a threefold level that lies clear of the other bands, so it gets no split-off energy."]}, "run_times": {"this_property": ["r²SCAN+SOC single point with band energies (18 atoms, 36 k-points, with a search for the band edges over many further k-points): 12 s on 16 vCPUs (Intel Xeon)."]}}